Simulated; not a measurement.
{"material": "amorphous SiO₂/largely crystalline HfO₂ with an oxide layer of 75% Ba and 25% Mg", "family": "dipole layers between amorphous silica and largely crystalline hafnia", "design": {"dopant": "Ba", "codopant": "Mg", "share": 25}, "added_cations_1e14_per_cm2": {"Ba": 5.44, "Mg": 1.81}, "method": "Learned potentials made this structure. NEP89 quenched the two films, and PET-MAD relaxed them, and then, with every mass set to 25 u, melted the middle of the stack at 5000 K, held it at 3200 K for 4.5 ps, cooled it to 1400 K in 9 ps and then to 100 K, and relaxed it. r²SCAN at 500 eV (PAW, Γ point, dipole correction) then relaxed it for up to 12 steps, towards 0.12 eV/Å. Atoms tagged 0 stayed where the potentials put them, and those tagged 2 moved as one body. The undoped stacks' and crystalline oxides' values were calculated beforehand in the DFT code, with the same PAW files. A threshold shift is the vacuum step of a blank, which is the same stack with a layer of HfO₂, less this stack's.", "check_against_measurements": "This method missed its check: for six elements, differences between mean shifts were 0.32 V off, where 0.25 was allowed and predicting no change gives 0.44. That supports a large change's direction, and not its size. The other quantities are unchecked. No measured shift was compared for Ba.", "limits": "There is no silicon channel, gate metal or fixed charge, and the layer was put at the interface by hand. The potentials have no explicit long-range electrostatics. PET-MAD's energies favour large dipoles more than r²SCAN's do, so it probably exaggerates differences between layers. The slab's free faces can set its gap. The melt's height is fixed by an assumed volume for each oxide, which the added thickness mostly repeats.", "note": "This is one small glass. Its step scatters from glass to glass by 0.6 to 1.2 V, depending on the layer, so only the mean of many is a prediction. A state's shares are as the DFT code divides it among the atoms, and another division would give other shares.", "zero_of_the_shifts": "The blank only adds HfO₂ to HfO₂, which should shift nothing, yet its vacuum step lies 0.26 ± 0.05 V from that of the stack with no layer, for an unknown cause. So the zero of these shifts is unsure by about that much, and those from the blank were mostly more negative than the measured ones.", "threshold_shift_of_all_cells_V": {"mean": -1.314, "standard_error": 0.082, "cells": 126, "mean_from_the_stack_with_no_layer": -1.048}, "r2SCAN": {"vacuum_step_hafnia_less_silica_eV": -0.103, "slab_gap_eV": 4.296, "highest_filled_state_shares": {"O": 0.94, "Si": 0.0, "Hf": 0.03, "Ba": 0.01, "Mg": 0.01}, "lowest_empty_state_shares": {"O": 0.52, "Si": 0.06, "Hf": 0.39, "Ba": 0.03, "Mg": 0.0}, "threshold_shift_V": -0.351, "largest_force_left_eV_per_angstrom": 0.087, "dopants": {"Ba": {"effective_coordination_number": 5.73, "oxygen_bond_angstrom": 2.707, "share_of_its_oxygens_on_Si": 0.46, "share_of_its_oxygens_on_Hf": 0.62}, "Mg": {"effective_coordination_number": 4.09, "oxygen_bond_angstrom": 1.964, "share_of_its_oxygens_on_Si": 0.33, "share_of_its_oxygens_on_Hf": 0.67}}, "Si_O_Si_bridges": 43, "oxygens_on_one_Si": 10, "O_O_bonds": 0}, "structure_from_the_learned_potentials": {"cell_angstrom": [10.5, 10.5, 30.0], "elements": "O O Si Si Si O O O Si O O Si O O Si O Si O Si Si O O O O O Si O Si O O O O Si O Si Si O O Si O O O O Si O O O O O O Si O O Si O O O O O O Si O Si O Si Si O O O Si Si O O O O O O O Hf O O Hf O Hf O Hf Hf O Hf O Hf Hf O O Hf O O O Hf O O O O O O Hf O O Hf O O Hf O O Hf O Hf O Hf O Hf Hf Hf O Hf O Hf O O O Hf O O O O O O O O O Hf O O Hf Ba Ba Ba Mg O O O Mg O O Ba Ba Ba O O O", "tags": "1110001110011001101110100001111000000010001001111010111100111110101110002211112111212211122112112221222112211121111121111221221112121211221111121111111111111111", "positions_angstrom": [[3.127, 8.726, 12.328], [9.281, 10.295, 11.324], [0.877, 6.172, 11.511], [5.177, 0.056, 7.161], [10.236, 8.836, 7.547], [8.065, 0.122, 8.86], [3.564, 1.401, 15.511], [1.936, 10.231, 10.651], [9.606, 10.208, 12.974], [1.141, 4.42, 7.94], [4.697, 5.555, 5.98], [1.398, 4.824, 14.278], [8.638, 9.227, 13.788], [2.021, 5.082, 5.576], [1.091, 3.98, 6.374], [9.85, 5.537, 11.656], [4.633, 9.345, 12.451], [6.965, 6.523, 7.124], [8.768, 9.625, 9.941], [4.922, 5.212, 9.756], [1.11, 6.027, 9.913], [5.476, 10.496, 8.724], [8.44, 6.596, 9.582], [4.266, 1.364, 6.762], [8.49, 2.088, 7.131], [3.159, 6.142, 6.106], [2.283, 10.496, 5.79], [5.276, 0.868, 10.108], [2.49, 3.778, 15.021], [1.388, 2.348, 10.49], [5.537, 6.733, 10.032], [9.384, 10.019, 6.751], [2.674, 8.983, 6.304], [4.204, 9.258, 6.882], [2.622, 1.268, 6.774], [8.585, 3.684, 6.788], [8.774, 4.814, 7.968], [2.877, 6.382, 7.693], [2.287, 1.206, 9.939], [6.706, 0.15, 6.555], [2.934, 7.616, 5.422], [1.292, 8.655, 7.136], [0.033, 3.983, 14.108], [8.154, 0.487, 7.282], [1.854, 2.555, 6.196], [7.474, 8.698, 10.424], [3.333, 4.987, 9.673], [5.589, 8.025, 12.315], [5.332, 4.33, 11.046], [9.471, 7.399, 7.354], [6.605, 3.384, 11.383], [7.084, 4.106, 6.197], [7.448, 6.443, 11.883], [2.434, 2.421, 16.044], [6.419, 1.963, 10.544], [5.179, 10.299, 11.314], [10.009, 3.853, 5.941], [5.543, 4.683, 8.344], [8.709, 2.757, 16.186], [0.867, 7.776, 11.64], [8.432, 5.643, 10.877], [1.736, 5.383, 12.663], [1.643, 9.194, 11.853], [2.164, 1.002, 8.334], [6.52, 7.54, 11.077], [2.068, 5.464, 8.757], [0.949, 1.858, 16.221], [3.86, 1.611, 10.124], [7.085, 3.367, 12.88], [8.352, 6.4, 7.986], [6.032, 5.204, 6.87], [10.206, 9.215, 9.128], [9.393, 3.356, 22.933], [1.887, 10.217, 22.314], [10.035, 1.768, 21.084], [4.697, 9.842, 13.942], [7.663, 8.99, 17.907], [4.593, 0.38, 18.009], [3.33, 8.617, 22.763], [5.897, 8.399, 15.947], [10.091, 5.202, 20.977], [8.939, 8.559, 19.429], [9.972, 8.701, 24.578], [5.787, 3.633, 21.28], [1.918, 1.622, 24.239], [3.099, 1.581, 22.576], [7.845, 9.376, 15.69], [5.001, 5.724, 21.522], [9.338, 1.6, 17.67], [4.147, 3.399, 22.729], [8.704, 1.438, 22.728], [0.671, 0.101, 20.57], [10.032, 6.794, 18.917], [6.828, 4.773, 23.474], [5.93, 10.486, 21.705], [5.428, 9.453, 19.942], [9.784, 7.051, 22.692], [7.23, 7.764, 24.504], [5.955, 6.637, 23.553], [4.901, 3.393, 19.474], [9.898, 10.192, 22.438], [1.522, 3.573, 22.44], [1.999, 8.669, 24.393], [6.901, 1.946, 21.835], [3.302, 8.89, 16.721], [0.644, 6.943, 24.153], [1.741, 6.833, 22.454], [4.583, 1.379, 20.962], [5.969, 7.448, 20.541], [2.172, 5.003, 20.42], [1.91, 5.048, 24.462], [3.612, 1.703, 19.19], [2.09, 1.955, 20.617], [6.493, 0.393, 16.13], [8.749, 5.12, 19.202], [7.602, 1.569, 18.494], [8.738, 5.261, 22.694], [7.573, 4.452, 20.74], [0.63, 3.495, 20.577], [5.064, 7.252, 18.67], [3.591, 8.871, 18.798], [3.041, 5.194, 22.754], [0.53, 3.405, 24.134], [7.532, 6.882, 19.364], [8.4, 8.56, 23.099], [9.914, 1.44, 24.421], [4.619, 10.218, 15.898], [0.222, 8.619, 20.595], [7.733, 9.095, 20.925], [7.397, 10.354, 23.097], [6.726, 6.935, 17.249], [9.934, 5.231, 24.474], [9.919, 10.384, 18.978], [5.414, 8.409, 22.316], [7.412, 6.879, 22.082], [2.126, 7.406, 18.603], [3.96, 6.784, 23.814], [4.326, 0.041, 23.001], [8.348, 7.394, 15.993], [10.063, 3.458, 18.833], [1.22, 6.886, 20.326], [3.138, 8.114, 20.807], [9.362, 10.49, 16.343], [0.706, 10.29, 24.027], [0.68, 8.294, 16.482], [8.272, 5.108, 14.647], [9.834, 2.67, 11.507], [10.065, 2.214, 14.94], [2.947, 2.812, 17.577], [7.774, 5.101, 17.502], [5.518, 5.655, 16.241], [6.51, 10.49, 18.365], [1.502, 6.175, 15.148], [2.336, 10.4, 19.282], [4.167, 6.901, 14.564], [3.483, 5.278, 18.037], [6.241, 2.988, 16.749], [7.866, 4.168, 10.537], [0.724, 9.821, 13.038], [9.519, 1.208, 13.463]]}, "structure_after_r2SCAN": {"cell_angstrom": [10.5, 10.5, 30.0], "elements": "O O Si Si Si O O O Si O O Si O O Si O Si O Si Si O O O O O Si O Si O O O O Si O Si Si O O Si O O O O Si O O O O O O Si O O Si O O O O O O Si O Si O Si Si O O O Si Si O O O O O O O Hf O O Hf O Hf O Hf Hf O Hf O Hf Hf O O Hf O O O Hf O O O O O O Hf O O Hf O O Hf O O Hf O Hf O Hf O Hf Hf Hf O Hf O Hf O O O Hf O O O O O O O O O Hf O O Hf Ba Ba Ba Mg O O O Mg O O Ba Ba Ba O O O", "tags": "1110001110011001101110100001111000000010001001111010111100111110101110002211112111212211122112112221222112211121111121111221221112121211221111121111111111111111", "positions_angstrom": [[3.095, 8.77, 12.157], [9.33, 10.365, 11.278], [0.843, 6.334, 11.437], [5.177, 0.056, 7.161], [10.236, 8.836, 7.547], [8.065, 0.122, 8.86], [3.47, 1.708, 15.353], [1.87, 10.472, 10.707], [9.618, 10.333, 12.925], [1.141, 4.42, 7.94], [4.697, 5.555, 5.98], [1.294, 5.046, 14.184], [8.587, 9.414, 13.718], [2.021, 5.082, 5.576], [1.091, 3.98, 6.374], [9.832, 5.688, 11.624], [4.575, 9.434, 12.369], [6.965, 6.523, 7.124], [8.779, 9.647, 9.946], [4.923, 5.235, 9.756], [1.098, 6.102, 9.857], [5.476, 10.496, 8.724], [8.404, 6.638, 9.567], [4.266, 1.364, 6.762], [8.49, 2.088, 7.131], [3.159, 6.142, 6.106], [2.283, 10.496, 5.79], [5.301, 0.938, 10.07], [2.438, 4.104, 14.954], [1.469, 2.607, 10.323], [5.52, 6.769, 10.03], [9.384, 10.019, 6.751], [2.674, 8.983, 6.304], [4.204, 9.258, 6.882], [2.622, 1.268, 6.774], [8.585, 3.684, 6.788], [8.774, 4.814, 7.968], [2.877, 6.382, 7.693], [2.313, 1.365, 9.908], [6.706, 0.15, 6.555], [2.934, 7.616, 5.422], [1.292, 8.655, 7.136], [-0.007, 4.126, 13.967], [8.154, 0.487, 7.282], [1.854, 2.555, 6.196], [7.481, 8.738, 10.455], [3.331, 5.019, 9.682], [5.554, 8.121, 12.305], [5.349, 4.345, 11.025], [9.471, 7.399, 7.354], [6.633, 3.417, 11.375], [7.084, 4.106, 6.197], [7.402, 6.491, 11.885], [2.361, 2.725, 15.935], [6.461, 2.013, 10.494], [5.187, 10.374, 11.265], [10.009, 3.853, 5.941], [5.543, 4.683, 8.344], [8.613, 3.078, 16.065], [0.795, 7.94, 11.494], [8.4, 5.71, 10.88], [1.724, 5.596, 12.597], [1.603, 9.32, 11.804], [2.164, 1.002, 8.334], [6.485, 7.598, 11.083], [2.068, 5.464, 8.757], [0.876, 2.181, 16.14], [3.9, 1.706, 10.058], [7.098, 3.41, 12.872], [8.352, 6.4, 7.986], [6.032, 5.204, 6.87], [10.206, 9.215, 9.128], [9.317, 3.704, 22.776], [1.811, 10.564, 22.157], [9.961, 2.11, 20.926], [4.506, 10.005, 13.828], [7.592, 9.35, 17.761], [4.494, 0.69, 17.846], [3.254, 8.965, 22.605], [5.794, 8.716, 15.855], [10.002, 5.542, 20.82], [8.849, 8.904, 19.286], [9.896, 9.048, 24.42], [5.703, 3.955, 21.13], [1.842, 1.97, 24.082], [3.023, 1.928, 22.419], [7.749, 9.705, 15.597], [4.917, 6.075, 21.375], [9.223, 1.962, 17.586], [4.071, 3.746, 22.571], [8.628, 1.785, 22.571], [0.587, 0.443, 20.418], [9.934, 7.134, 18.771], [6.752, 5.12, 23.316], [5.86, 10.825, 21.555], [5.335, 9.794, 19.79], [9.708, 7.398, 22.534], [7.154, 8.111, 24.347], [5.879, 6.984, 23.395], [4.821, 3.743, 19.324], [9.822, 10.539, 22.28], [1.446, 3.92, 22.282], [1.923, 9.016, 24.235], [6.827, 2.294, 21.684], [3.192, 9.187, 16.573], [0.568, 7.291, 23.995], [1.665, 7.18, 22.297], [4.521, 1.737, 20.814], [5.868, 7.779, 20.398], [2.068, 5.351, 20.244], [1.834, 5.395, 24.305], [3.544, 2.017, 19.054], [2.014, 2.307, 20.456], [6.384, 0.711, 15.954], [8.65, 5.466, 19.057], [7.473, 1.912, 18.369], [8.662, 5.608, 22.536], [7.479, 4.795, 20.582], [0.546, 3.84, 20.428], [4.958, 7.581, 18.532], [3.49, 9.188, 18.655], [2.965, 5.541, 22.596], [0.454, 3.753, 23.976], [7.435, 7.225, 19.208], [8.324, 8.908, 22.942], [9.838, 1.788, 24.263], [4.509, 10.518, 15.761], [0.124, 8.966, 20.443], [7.644, 9.458, 20.767], [7.321, 10.701, 22.939], [6.62, 7.245, 17.119], [9.858, 5.578, 24.316], [9.826, 10.737, 18.829], [5.338, 8.756, 22.158], [7.336, 7.236, 21.918], [2.02, 7.74, 18.458], [3.884, 7.131, 23.657], [4.25, 0.389, 22.843], [8.252, 7.706, 15.906], [9.95, 3.786, 18.689], [1.111, 7.226, 20.179], [3.061, 8.451, 20.656], [9.258, 10.874, 16.175], [0.63, 10.638, 23.869], [0.552, 8.594, 16.344], [8.31, 5.385, 14.622], [9.941, 2.826, 11.449], [9.947, 2.372, 14.869], [2.907, 3.12, 17.447], [7.688, 5.412, 17.358], [5.409, 5.957, 16.143], [6.408, 10.82, 18.216], [1.24, 6.416, 15.029], [2.264, 10.736, 19.156], [3.984, 7.174, 14.564], [3.385, 5.587, 17.937], [6.108, 3.305, 16.587], [7.881, 4.227, 10.533], [0.718, 9.863, 13.062], [9.595, 1.351, 13.347]]}, "run_times": ["melt and quench of 2 cells with the learned potential PET-MAD, 64 runs (160 atoms): 1,938 to 5,224 s each on 4 vCPUs (AMD EPYC, Intel Xeon).", "r²SCAN relaxation, 127 runs (160 atoms): 118 to 1,087 s each on 16 vCPUs (AMD EPYC, Intel Xeon).", "HSE06 single point, 4 runs (160 atoms): 480 to 941 s each on 16 vCPUs (AMD EPYC, Intel Xeon)."]}